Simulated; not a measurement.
{"formula": "Ag2SnSe2S", "space_group": "Cmc2_1", "property": "point defect", "of": {"defect": "S vacancy"}, "method": {"name": "DD-RSH-CAM supercell at one k-point, with the atoms held where r²SCAN+rVV10 left them after a search in PBEsol, and corrected for its size", "program": "VASP 6.6.1, with our DFT code for the band gap and the permittivities, and pydefect 0.10.1 for the correction", "known_error": "Seven anion vacancies' levels were 0.2 eV from measured ones on average."}, "notes": ["Those differ slightly, which adds to the error of any difference between the runs, and can by itself fail a check.", "Charges from +2 to −2 were calculated, in a supercell of 48 atoms whose images lie 10.0 Å apart. There, at one mean-value k-point, away from Γ, VASP relaxed twelve defect structures with PBEsol, and then, with r²SCAN+rVV10, the best at each charge that the defect held. A relaxation stops, often at its first step in the second functional, once it is predicted to gain under 4 meV more in the first or 8 meV in the second, and that gain is counted. One that runs out of steps may have up to 50 meV left. The size correction (after Kumagai and Oba) uses a static permittivity of 10.4 to 13.2 by axis, from our DFT code's perturbation theory with r²SCAN. That functional gives this crystal a direct gap of only 0.35 eV, so the permittivity is a rough one, from a coarse k-mesh that avoids the points of high symmetry.", "VASP then ran DD-RSH-CAM on three of the defect's structures and on the perfect cell, with the atoms held. Those are the states that were stable in r²SCAN or might become so, and the hybrid hasn't tested any other charge. The valence-band top is the perfect cell's highest level, moved by r²SCAN's step from its k-point to the true top, and the gap of 1.1 eV is DD-RSH-CAM's by our DFT code. These values leave out spin–orbit coupling, which hardly changes the ground state's gap. DD-RSH-CAM's share of exact exchange falls from 100% at short range to 11% at long range, which is the inverse of the crystal's electronic permittivity, and is half way between at 0.4 Å.", "The remaining notes are on the crystal's structure and ground state.", "r²SCAN+rVV10 puts Cu's and Ag's filled d levels too high, so such a compound's gap is typically 0.6 to 1.1 eV too narrow, and can close."], "caution": "Some of these results are doubtful; see the notes after them.", "structure": {"cell": {"a": 12.493, "b": 7.324, "c": 6.826}, "sites": [["Ag", "8b", 0.1465, 0.1598, 0], ["Sn", "4a", 0, 0.3315, 0.4779], ["Se", "8b", 0.1699, 0.178, 0.3801], ["S", "4a", 0, 0.3517, 0.8466]], "relaxed_in": "r²SCAN+rVV10", "starting_structure": "a calculated one from the Alexandria database"}, "values": {"host_band_gap_eV": 1.06, "stable_charges": [0, -1, -2], "transition_levels": [{"charges": "0/-1", "above_valence_band_eV": 0.68, "below_conduction_band_eV": 0.39}, {"charges": "-1/-2", "above_valence_band_eV": 1.0, "below_conduction_band_eV": 0.06}]}, "ground_state": {"method": "r²SCAN+rVV10", "program": "our DFT code", "energy_above_hull_meV_per_atom": 39, "magnetic_order": "none"}, "notes_on_the_results": {"notes": ["As the Fermi level rises through the gap, the defect's charge goes from 0 to −1, then −2. (0/−1) lies 0.68 eV above the valence-band top and 0.39 eV below the conduction-band bottom. (−1/−2) lies 1.00 eV above the valence-band top and 0.06 eV below the conduction-band bottom. No positive state was found to be stable in the gap.", "Counting from the valence-band top, the study from r²SCAN+rVV10's energies, in HSE06's gap of 0.8 eV, has (0/−1) at 0.36 eV. That puts (0/−1) 0.45 eV below HSE06's conduction-band bottom. Not all of that study's levels are settled.", "At a charge of 0, its 2 nearest Sn (at first 2.49 to 2.52 Å away) move about 0.45 Å inwards, and its 2 nearest Ag (at first 2.53 Å away) move about 0.75 Å outwards. At a charge of −1, with one unpaired electron and 56% of the atoms' spin on two Sn and two Se, its 2 nearest Sn (at first 2.49 to 2.52 Å away) move by 0.3 to 0.5 Å inwards, and its 2 nearest Ag (at first 2.53 Å away) move by 0.5 to 0.8 Å inwards. At a charge of −2, its 2 nearest Sn (at first 2.49 to 2.52 Å away) move by 0.4 to 0.7 Å inwards, and its 2 nearest Ag (at first 2.53 Å away) move about 0.5 Å inwards.", "That near the conduction-band bottom, and at so high a charge, (−1/−2) may not lie in the gap at all, given the error of the correction for the cell's size."]}, "run_times": {"this_property": ["Our DFT code, r²SCAN DFPT permittivity and Born charges with their ground state (12 atoms, 120 k-points, further k-points of its own for the field's response): 4.3 min on 16 vCPUs (Intel Xeon).", "Our DFT code, RPA@r²SCAN dielectric matrix at one q-point with its ground state (12 atoms, 4 k-points, 1,303 empty bands, 150 eV screening cutoff): 51 s on 16 vCPUs (AMD EPYC).", "Our DFT code, DD-RSH-CAM single point (12 atoms, 60 k-points): 4.7 min on 16 vCPUs (AMD EPYC).", "Our DFT code, DD-RSH-CAM's screened stand-in single point with band energies (12 atoms, 60 k-points, bands at 1 k-point): 6.0 min on 16 vCPUs (AMD EPYC).", "Our DFT code, r²SCAN single point, 2 runs (12 atoms): 26 s (36 k-points) and 39 s (120 k-points) on 4 vCPUs (Intel Xeon).", "Our DFT code, r²SCAN single point with band energies (12 atoms, 72 k-points, bands at 84 k-points): 13 s on 16 vCPUs (AMD EPYC).", "Our DFT code, r²SCAN single point with band energies, 2 runs (12 atoms): 22 s (64 k-points, bands at 4 k-points) and 36 s (72 k-points, bands at 8 k-points) on 4 vCPUs.", "Our DFT code, HSE06 single point with band energies, 2 runs (12 atoms, 60 k-points): 3.0 min (bands at 1 k-point) and 5.2 min (bands at 5 k-points) on 16 vCPUs (AMD EPYC).", "Our DFT code, HSE06 single point (12 atoms, 60 k-points): 1.9 min on 16 vCPUs (AMD EPYC).", "Our DFT code, r²SCAN DFPT permittivity and Born charges with their ground state (12 atoms, 36 k-points): 4.1 min on 16 vCPUs (AMD EPYC).", "Our DFT code, r²SCAN DFPT Γ-point phonons with their ground state (12 atoms, 36 k-points): 16 min on 16 vCPUs (AMD EPYC).", "pydefect, finite-size charge corrections, 13 runs: 2 to 3 s each on 4 vCPUs, summing to 30 s.", "Its runs, timed or not, include those on the perfect crystal, and the semilocal search for the defect's structures."]}}